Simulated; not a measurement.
{"formula": "C14H19BrO4", "space_group": "P2_1", "property": "electric field gradients and quadrupole couplings", "method": {"name": "r²SCAN+rVV10", "program": "dft", "known_error": "In our tests on 74 crystals, 83 quadrupole couplings of various elements lay typically 10% from the measured ones, and within 25% four times in five, though small ones can be far off."}, "notes": ["The gradients are for atoms at rest. Vzz is the tensor's principal value of largest size. A coupling is the size of eQVzz/h, for the isotope's tabulated quadrupole moment Q (Stone, IAEA, INDC(NDS)-0833, 2021). A site's number counts its element's sites in the structure's order.", "Our tests had no ²H. Where water or a CH₃, NH₃ or NH₄ group turns, a measured coupling is an average, and can be far smaller.", "The remaining notes are on the crystal's structure and ground state.", "In a crystal of molecules, the gap in r²SCAN+rVV10 was typically 35 to 45% narrower than by G₀W₀ in our tests."], "caution": "Some of these results are doubtful; see the notes after them.", "values": {"sites": {"C1": {"Vzz_1e21_V_per_m2": -0.95, "asymmetry": 0.89}, "C2": {"Vzz_1e21_V_per_m2": 0.65, "asymmetry": 0.61}, "C3": {"Vzz_1e21_V_per_m2": 4.59, "asymmetry": 0.21}, "C4": {"Vzz_1e21_V_per_m2": 4.2, "asymmetry": 0.94}, "C5": {"Vzz_1e21_V_per_m2": -0.81, "asymmetry": 0.53}, "C6": {"Vzz_1e21_V_per_m2": 0.53, "asymmetry": 0.34}, "C7": {"Vzz_1e21_V_per_m2": 3.43, "asymmetry": 0.15}, "C8": {"Vzz_1e21_V_per_m2": 3.87, "asymmetry": 0.09}, "C9": {"Vzz_1e21_V_per_m2": 5.51, "asymmetry": 0.12}, "C10": {"Vzz_1e21_V_per_m2": 3.57, "asymmetry": 0.39}, "C11": {"Vzz_1e21_V_per_m2": 3.65, "asymmetry": 0.26}, "C12": {"Vzz_1e21_V_per_m2": 1.42, "asymmetry": 0.49}, "C13": {"Vzz_1e21_V_per_m2": -0.35, "asymmetry": 0.61}, "C14": {"Vzz_1e21_V_per_m2": 1.01, "asymmetry": 0.94}, "H1": {"Vzz_1e21_V_per_m2": 2.73, "asymmetry": 0.04, "isotope": "2H", "quadrupole_coupling_size_MHz": 0.189, "highest_NQR_line_MHz": 0.143}, "H2": {"Vzz_1e21_V_per_m2": 2.67, "asymmetry": 0.03, "isotope": "2H", "quadrupole_coupling_size_MHz": 0.185, "highest_NQR_line_MHz": 0.14}, "H3": {"Vzz_1e21_V_per_m2": 2.76, "asymmetry": 0.02, "isotope": "2H", "quadrupole_coupling_size_MHz": 0.191, "highest_NQR_line_MHz": 0.144}, "H4": {"Vzz_1e21_V_per_m2": 2.79, "asymmetry": 0.02, "isotope": "2H", "quadrupole_coupling_size_MHz": 0.193, "highest_NQR_line_MHz": 0.145}, "H5": {"Vzz_1e21_V_per_m2": 2.72, "asymmetry": 0.03, "isotope": "2H", "quadrupole_coupling_size_MHz": 0.188, "highest_NQR_line_MHz": 0.142}, "H6": {"Vzz_1e21_V_per_m2": 2.75, "asymmetry": 0.04, "isotope": "2H", "quadrupole_coupling_size_MHz": 0.19, "highest_NQR_line_MHz": 0.144}, "H7": {"Vzz_1e21_V_per_m2": 2.79, "asymmetry": 0.03, "isotope": "2H", "quadrupole_coupling_size_MHz": 0.193, "highest_NQR_line_MHz": 0.146}, "H8": {"Vzz_1e21_V_per_m2": 2.81, "asymmetry": 0.03, "isotope": "2H", "quadrupole_coupling_size_MHz": 0.194, "highest_NQR_line_MHz": 0.147}, "H9": {"Vzz_1e21_V_per_m2": 2.86, "asymmetry": 0.02, "isotope": "2H", "quadrupole_coupling_size_MHz": 0.198, "highest_NQR_line_MHz": 0.149}, "H10": {"Vzz_1e21_V_per_m2": 2.62, "asymmetry": 0.01, "isotope": "2H", "quadrupole_coupling_size_MHz": 0.181, "highest_NQR_line_MHz": 0.136}, "H11": {"Vzz_1e21_V_per_m2": 2.78, "asymmetry": 0.05, "isotope": "2H", "quadrupole_coupling_size_MHz": 0.192, "highest_NQR_line_MHz": 0.147}, "H12": {"Vzz_1e21_V_per_m2": 2.79, "asymmetry": 0.04, "isotope": "2H", "quadrupole_coupling_size_MHz": 0.193, "highest_NQR_line_MHz": 0.147}, "H13": {"Vzz_1e21_V_per_m2": 2.82, "asymmetry": 0.05, "isotope": "2H", "quadrupole_coupling_size_MHz": 0.195, "highest_NQR_line_MHz": 0.149}, "H14": {"Vzz_1e21_V_per_m2": 2.86, "asymmetry": 0.02, "isotope": "2H", "quadrupole_coupling_size_MHz": 0.197, "highest_NQR_line_MHz": 0.149}, "H15": {"Vzz_1e21_V_per_m2": 2.77, "asymmetry": 0.02, "isotope": "2H", "quadrupole_coupling_size_MHz": 0.191, "highest_NQR_line_MHz": 0.144}, "H16": {"Vzz_1e21_V_per_m2": 2.75, "asymmetry": 0.01, "isotope": "2H", "quadrupole_coupling_size_MHz": 0.19, "highest_NQR_line_MHz": 0.143}, "H17": {"Vzz_1e21_V_per_m2": 2.71, "asymmetry": 0.05, "isotope": "2H", "quadrupole_coupling_size_MHz": 0.187, "highest_NQR_line_MHz": 0.143}, "H18": {"Vzz_1e21_V_per_m2": 2.64, "asymmetry": 0.08, "isotope": "2H", "quadrupole_coupling_size_MHz": 0.183, "highest_NQR_line_MHz": 0.141}, "H19": {"Vzz_1e21_V_per_m2": 2.62, "asymmetry": 0.08, "isotope": "2H", "quadrupole_coupling_size_MHz": 0.181, "highest_NQR_line_MHz": 0.139}, "O1": {"Vzz_1e21_V_per_m2": -19.1, "asymmetry": 0.72, "isotope": "17O", "quadrupole_coupling_size_MHz": 11.8, "highest_NQR_line_MHz": 3.28}, "O2": {"Vzz_1e21_V_per_m2": -18.7, "asymmetry": 0.98, "isotope": "17O", "quadrupole_coupling_size_MHz": 11.6, "highest_NQR_line_MHz": 3.08}, "O3": {"Vzz_1e21_V_per_m2": -19.1, "asymmetry": 0.94, "isotope": "17O", "quadrupole_coupling_size_MHz": 11.8, "highest_NQR_line_MHz": 3.16}, "O4": {"Vzz_1e21_V_per_m2": -18.0, "asymmetry": 0.36, "isotope": "17O", "quadrupole_coupling_size_MHz": 11.1, "highest_NQR_line_MHz": 3.26}, "Br": {"Vzz_1e21_V_per_m2": 72.0, "asymmetry": 0.04, "Vzz_axis": "towards a neighbouring C", "isotope": "79Br", "quadrupole_coupling_size_MHz": 537, "highest_NQR_line_MHz": 269}}}, "structure": {"cell": {"a": 7.085, "b": 8.565, "c": 11.042, "beta": 105.15}, "sites": [["C", "2a", 0.0275, 0, 0.0489], ["C", "2a", 0.0479, 0.7268, 0.5413], ["C", "2a", 0.1137, 0.9895, 0.1891], ["C", "2a", 0.1678, 0.1964, 0.514], ["C", "2a", 0.1856, 0.0061, 0.9779], ["C", "2a", 0.2153, 0.1606, 0.6526], ["C", "2a", 0.2609, 0.117, 0.2383], ["C", "2a", 0.316, 0.3623, 0.2798], ["C", "2a", 0.3287, 0.137, 0.0229], ["C", "2a", 0.3595, 0.1149, 0.381], ["C", "2a", 0.3949, 0.2907, 0.4101], ["C", "2a", 0.3999, 0.5528, 0.8078], ["C", "2a", 0.4153, 0.1546, 0.1646], ["C", "2a", 0.4605, 0.3283, 0.2015], ["H", "2a", 0.0028, 0.9914, 0.2411], ["H", "2a", 0.0598, 0.6074, 0.9691], ["H", "2a", 0.0723, 0.4029, 0.9844], ["H", "2a", 0.0751, 0.7488, 0.6416], ["H", "2a", 0.0935, 0.8278, 0.4958], ["H", "2a", 0.1314, 0.6251, 0.5254], ["H", "2a", 0.1228, 0.0192, 0.8773], ["H", "2a", 0.1341, 0.0572, 0.6676], ["H", "2a", 0.1732, 0.2574, 0.7039], ["H", "2a", 0.2696, 0.8967, 0.9934], ["H", "2a", 0.2648, 0.482, 0.2805], ["H", "2a", 0.2994, 0.6036, 0.857], ["H", "2a", 0.327, 0.5508, 0.708], ["H", "2a", 0.3714, 0.1401, 0.69], ["H", "2a", 0.3881, 0.8452, 0.7449], ["H", "2a", 0.4341, 0.4022, 0.1182], ["H", "2a", 0.4306, 0.4329, 0.8398], ["H", "2a", 0.4897, 0.0417, 0.4059], ["H", "2a", 0.4529, 0.8225, 0.5467], ["O", "2a", 0.1524, 0.2625, 0.2238], ["O", "2a", 0.2302, 0.0668, 0.4516], ["O", "2a", 0.2799, 0.328, 0.4933], ["O", "2a", 0.3856, 0.2196, 0.9503], ["Br", "2a", 0.2403, 0.7835, 0.2334]], "relaxed_in": "r²SCAN+rVV10", "starting_structure": "a measured one from the Crystallography Open Database"}, "ground_state": {"method": "r²SCAN+rVV10", "program": "dft", "energy_above_hull_meV_per_atom": 185, "magnetic_order": "none"}, "notes_on_the_results": {"notes": ["Among the atoms of Br, Vzz lies along 2 different directions.", "By Löwdin's projections, Br's p orbital along the axis of Vzz holds 1.24 electrons, and the two across it 1.96 each on average. These counts move charge from anions to cations, so they compare only between sites with like neighbours, and to about 0.03 electron. In our tests such counts followed large changes of a gradient, but not always those of about 10%.", "Where the asymmetry is near 1, Vzz's sign and axis say little.", "The remaining notes are on the crystal's structure and ground state.", "Its volume ends 5% smaller than in the measured structure from which it began. The calculation leaves out thermal and zero-point expansion."]}, "run_times": {"this_property": ["r²SCAN+rVV10 single point with electric field gradients (76 atoms, 72 k-points): 36 s on 16 vCPUs (AMD EPYC).", "r²SCAN+rVV10 single point (76 atoms, 72 k-points): 67 s on 16 vCPUs (AMD EPYC).", "Together these used 27 vCPU-minutes."]}}